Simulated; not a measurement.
{"formula": "Tl3Sc3HfTe8", "space_group": "R-3m", "property": "orbital make-up of the electronic states", "method": {"name": "r²SCAN+rVV10, with Löwdin's projections of the states", "program": "our DFT code", "known_error": "In our tests on 61 crystals, our DFT code and VASP agreed within 0.05 eV on a centre and 1 point on a share nine times in ten, but another choice of orbitals often changes a share by 10 to 60% of itself, and typically moves a centre by 0.1 eV, or by 0.3 for an early metal's d and 0.7 for a metal's p."}, "notes": ["Our DFT code projects the states on free atoms' orbitals, made orthogonal by Löwdin's method, and our own script averages over energy, so counts and shares are approximate.", "A shell's centre is the mean energy of the middle 80% of its filled states, over all its element's atoms, and its marks are the means around their 10% and 90% points. Its count includes its share of the bonds, so a formally empty shell has one too.", "Energies are from the valence-band top, and states are counted down to −17 eV. A shell may have gaps between its marks, so its centre is a mean and needn't be a level. Weight in a distant band can pull a mark far out, and the centre too.", "The shares of the highest filled and the lowest empty state are means over any states that are degenerate with them. Those within 0.3 eV can differ, since a flatter band nearby can outweigh that state.", "The rest of the states lies in shells that aren't named, such as most elements' outer s, or in no orbital, as between the atoms. Most metals' empty p shells aren't projected on, so their neighbours' counts and shares take in part of that weight.", "The d shell of Sc is wide enough to take in part of the neighbours' states, so its weight in the filled states can be too high.", "These states are calculated without spin–orbit coupling, which would split Hf 5d, Te 5p and Tl 6p, and could mix or swap the make-up of the band edges.", "The remaining notes are on the crystal's structure and ground state.", "With spin–orbit coupling a gap in r²SCAN+rVV10 is usually too narrow, so it needn't be nearer the real one than the gap without."], "caution": "The crystal's structure or ground state is in some doubt; see the notes after the results.", "structure": {"cell": {"a": 8.326, "c": 24.345}, "sites": [["Tl", "9d", 0.5, 0, 0.5], ["Sc", "9e", 0.5, 0, 0], ["Hf", "3a", 0, 0, 0], ["Te", "6c", 0, 0, 0.2651], ["Te", "18h", 0.1658, 0.8342, 0.0685]], "relaxed_in": "r²SCAN+rVV10", "starting_structure": "a calculated one from the Alexandria database"}, "values": {"filled_shells": {"Tl 6s": {"electrons_per_atom": 1.9, "centre_eV": -5.59, "lower_mark_eV": -7.1, "upper_mark_eV": -1.9}, "Tl 6p": {"electrons_per_atom": 1.1, "centre_eV": null, "lower_mark_eV": null, "upper_mark_eV": -2.2}, "Sc 3d": {"electrons_per_atom": 1.7, "centre_eV": -2.79, "lower_mark_eV": null, "upper_mark_eV": -1.6}, "Hf 5d": {"electrons_per_atom": 2.7, "centre_eV": null, "lower_mark_eV": null, "upper_mark_eV": -2.0}, "Te 5s": {"electrons_per_atom": 1.7, "centre_eV": -11.42, "lower_mark_eV": -12.2, "upper_mark_eV": -9.7}, "Te 5p": {"electrons_per_atom": 4.6, "centre_eV": -2.92, "lower_mark_eV": -4.8, "upper_mark_eV": -1.5}}, "shares_within_0.3_eV_of_the_valence_band_top_percent": {"Te 5p": 72, "Tl 6s": 20, "Sc 3d": 3, "Tl 6p": 2, "Te 5s": 1, "Hf 5d": 1, "the rest": 2}, "shares_within_0.3_eV_of_the_conduction_band_bottom_percent": {"Sc 3d": 50, "Hf 5d": 32, "Te 5p": 7, "Tl 6p": 3, "Te 5s": 1, "the rest": 7}, "shares_of_the_highest_filled_state_percent": {"Te 5p": 76, "Tl 6s": 22, "the rest": 1}, "shares_of_the_lowest_empty_state_percent": {"Sc 3d": 50, "Hf 5d": 33, "Tl 6p": 6, "Te 5p": 2, "the rest": 9}}, "ground_state": {"method": "r²SCAN+rVV10", "program": "our DFT code", "energy_above_hull_meV_per_atom": 11, "magnetic_order": "none"}, "notes_on_the_results": {"notes": ["Part of Tl 6p lies far down, among the s bands, which pull its lower mark down to −11.6 eV, and can pull its centre too, which comes out at −5.20 eV, so neither is given as a value.", "Part of Hf 5d lies far down, among the s bands, which pull its lower mark down to −9.0 eV, and can pull its centre too, which comes out at −3.44 eV, so neither is given as a value.", "Part of Sc 3d lies far down, among the s bands, which pull its lower mark down to −7.4 eV, so that isn't given as a value.", "The remaining notes are on the crystal's structure and ground state.", "In r²SCAN+rVV10, a gap as narrow as this crystal's is often half the real one, or less."]}, "run_times": {"this_property": ["Our DFT code, r²SCAN+rVV10 single point with density of states (15 atoms, 5×5×5 k-mesh, 8×8×8 k-mesh for the density of states): 54 s on 16 vCPUs (Intel Xeon)."]}}